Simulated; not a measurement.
{"formula": "EuNi12B6", "space_group": "R-3m", "property": "magnetic ordering temperature, exchange couplings and magnons", "method": {"name": "r²SCAN+U (U = 5.4 eV on Eu) linear response, with a classical Monte Carlo", "program": "The DFT code and UppASD 6.0.2"}, "notes": ["These values belong to the calculated collinear order, which may well not be the real one, and another order would have others.", "The spins are turned slightly, with all the electrons free to relax, and the energy is mapped on E = −Σ J e·e over pairs of unit vectors, so a positive J favours parallel spins.", "The model leaves out anisotropy, which can hold a collinear order against a small gain.", "The Curie–Weiss temperature is much rougher than an ordering temperature, and can have the wrong sign where couplings compete.", "A coupling's neighbours are the number of such pairs that an atom of its first site has, on average.", "The remaining notes are on the crystal's structure and ground state.", "r²SCAN puts Eu's filled 4f levels too high, which narrows the gap of a compound of divalent Eu or closes it, and its volume can be 5% too small. It also binds trivalent Eu too weakly, by about 0.6 eV for each Eu atom beyond its usual error, in our test against measurement.", "r²SCAN can choose the wrong magnetic order in a metal."], "caution": "Some of these results are doubtful; see the notes after them.", "values": {"neel_temperature_K": null, "mean_field_temperature_K": null, "curie_weiss_temperature_K": -2.5, "model_keeps_the_order": false, "magnon_bandwidth_meV": null, "mean_spins_with_what_they_induce_μB": {"Eu": 7.06}, "chief_couplings": [{"pair": "Eu–Eu", "distance_Å": 5.99, "neighbours": 6, "spins": "opposed", "J_meV": -0.07}, {"pair": "Eu–Eu", "distance_Å": 7.35, "neighbours": 2, "spins": "opposed", "J_meV": 0.15}, {"pair": "Eu–Eu", "distance_Å": 7.35, "neighbours": 6, "spins": "parallel", "J_meV": -0.01}, {"pair": "Eu–Eu", "distance_Å": 9.48, "neighbours": 6, "spins": "parallel", "J_meV": -0.05}, {"pair": "Eu–Eu", "distance_Å": 11.22, "neighbours": 12, "spins": "half opposed", "J_meV": 0.0}, {"pair": "Eu–Eu", "distance_Å": 11.99, "neighbours": 18, "spins": "67% opposed", "J_meV": -0.01}, {"pair": "Eu–Eu", "distance_Å": 15.28, "neighbours": 12, "spins": "parallel", "J_meV": 0.01}]}, "structure": {"cell": {"a": 9.476, "c": 7.351}, "sites": [["Eu", "3a", 0, 0, 0], ["Ni", "18g", 0.3684, 0, 0.5], ["Ni", "18h", 0.0902, 0.9098, 0.3685], ["B", "18h", 0.1428, 0.8572, 0.624]], "relaxed_in": "r²SCAN", "starting_structure": "a measured one from the Crystallography Open Database"}, "ground_state": {"method": "r²SCAN", "program": "dft", "energy_above_hull_meV_per_atom": 0, "magnetic_order": "antiferromagnetic", "kind_of_order_is_decided_in_this_method": false}, "notes_on_the_results": {"notes": ["Europium's couplings are weak, so they can be sensitive to the PAW data, to the U, and to the orbitals on which that acts, which here are orthogonalised pseudo-atomic ones.", "In this calculation it is a metal.", "All of one atom's couplings add up to: Eu +0.22 meV. In such a sum each counts as positive where it favours this order. The model fades them out between 12 and 24 Å, and each sum is of the faded ones, though the chief couplings are given whole. Couplings that aren't listed change these sums markedly. In the model, parallel spins lie 0.44 meV per spin above this order, with the structure held.", "Cooled in UppASD, the model ends in a spiral or canted state, 0.14 meV per spin below this order. That gain is 56.9% of the cooled state's energy. In that state the Eu–Eu pairs at 5.99 Å that are opposed in this order have a mean cosine of −0.11, and the Eu–Eu pairs at 7.35 Å that are opposed in this order have a mean cosine of +1.00.", "In a classical Monte Carlo (UppASD) the cooled state orders at 0.89 K, against 2.0 K in mean field. Since that state isn't the collinear order that was calculated, neither of its temperatures is given as a value. Couplings from small turns may not hold so far from the calculated order, so they suggest only that turning some spins would lower it.", "The response is on a k-mesh of 343 points, with a smearing of 0.1 eV.", "A metal's distant couplings converge slowly. In our test on 142 metals of up to 16 atoms, by the force theorem, a k-mesh 1.5 times as fine, with the couplings faded out by 36 Å, changed the mean-field temperature by a median 1%. It changed those stiffnesses and magnon speeds that we would give as values by a median 3%, and one in ten by over 14%, and it reversed the order's stability against small turns in 9 of the metals.", "The remaining notes are on the crystal's structure and ground state.", "Learned potentials relaxed some other structures of this formula and put them higher, and DFT didn't calculate them, so one may still be lower.", "The magnetic order is undecided, since the lowest states are too close to rank with confidence."]}, "run_times": {"this_property": ["r²SCAN+U single point (38 atoms, 50 k-points, spin-polarised, light settings): 18 s on 16 vCPUs (AMD EPYC).", "r²SCAN+U single point with exchange couplings (38 atoms, 7×7×7 k-mesh, spin-polarised): 9.4 min on 60 vCPUs (Intel Xeon).", "UppASD, classical Heisenberg Monte Carlo temperature scan with the model's ground state (2 spins and 306 couplings per cell, supercells of some thousands of spins): 3.0 min on 2 vCPUs (AMD EPYC).", "Together these used 9.6 vCPU-hours."]}}